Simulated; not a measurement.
{"formula": "Nb2Co2Al", "space_group": "P4/mbm", "property": "relaxed structure and formation energy", "method": {"name": "r²SCAN", "program": "dft", "known_error": "On magnetic metals in our tests, it missed measured formation enthalpies by 0.08 eV per atom and volumes by 2% on average. Its competing phases and elements may have used any of our builds. Put on one zero, their energies agreed within 0.13 meV per atom in nine of ten, but about one magnetic run in fifty ended in another state."}, "notes": ["A learned potential took the relaxation's first steps, and DFT finished it. No distortion of lower symmetry was looked for, except any that an order of spins or orbitals brings, so the crystal may be unstable against one.", "The hull is built from a list of measured and predicted phases of these elements, in the same method. Most of those were relaxed by a learned potential and then loosely by DFT, which in a few left the potential's cell as it was.", "In our tests the cohesive energies of 22 transition metals missed by 0.4 eV per atom on average, and a compound carries its elements' errors in proportion.", "The states at the Fermi level are averaged over about 0.1 eV.", "The formation energy is relative to bcc Nb, ferromagnetic fcc Co (lower in r²SCAN than its usual form) and fcc Al.", "Our list of phases has no other structure of this formula, so none was compared.", "r²SCAN puts the magnetic metals Cr, Fe and Co too low in energy beside many of their compounds, so one that has been made can seem unstable, most of all where that element is among its competing phases. In our tests, the formation energies of CoSb, Co₂P, Zr₂Co, HfCo₂, FeGe, FeSi and Cr₃Si lay about 0.1 to 0.2 eV per atom above measured ones, but those of Pt's alloys with Cr or Fe (CrPt₃, FePt, FePt₃ and Fe₃Pt) lay about as far below.", "r²SCAN can give a metal moments that are too large, or that the real one lacks, and can choose the wrong order."], "structure": {"cell": {"a": 6.853, "c": 3.089}, "sites": [["Nb", "4g", 0.1713, 0.6713, 0], ["Co", "4h", 0.3706, 0.8706, 0.5], ["Al", "2b", 0, 0, 0.5]], "relaxed_in": "r²SCAN", "before_relaxation": {"source": "a calculated one from the Alexandria database", "space_group": "P4/mbm", "cell": {"a": 6.842, "c": 3.125}, "sites": [["Nb", "4g", 0.1742, 0.6742, 0], ["Co", "4h", 0.3719, 0.8719, 0.5], ["Al", "2b", 0, 0, 0.5]]}}, "values": {"formation_energy_eV_per_atom": -0.212, "energy_above_hull_meV_per_atom": 154, "cohesive_energy_eV_per_atom": 5.39, "band_gap_eV": 0.0, "states_at_fermi_level_per_eV_per_atom": 0.48, "unenhanced_sommerfeld_coefficient_mJ_per_K2_per_mol_of_atoms": 1.14, "density_g_per_cm3": 7.57, "volume_Å3_per_atom": 14.51, "magnetic_order": "antiferromagnetic", "kind_of_order_is_decided_in_this_method": true, "net_moment_μB_per_formula_unit": 0.0, "dimensions_of_bonding": 3, "is_polar": false, "nearest_neighbours_Å": {"Nb–Co": 2.47, "Co–Al": 2.69}, "neighbours": {"Nb": "6 Co (2 at 2.47 and 4 at 2.59 Å), 4 Al at 2.97 Å and 2 Nb at 3.09 Å", "Co": "6 Nb (2 at 2.47 and 4 at 2.59 Å), 1 Co at 2.51 Å and 2 Al at 2.69 Å", "Al": "4 Co at 2.69 Å, 8 Nb at 2.97 Å and 2 Al at 3.09 Å"}, "lowest_mixture_of_other_formulas": [{"formula": "Co2NbAl", "space_group": "Fm-3m", "share_of_atoms": 0.8, "formation_energy_eV_per_atom": -0.458, "structure_is_from": "the Materials Project"}, {"formula": "Nb", "share_of_atoms": 0.2}], "energy_above_that_mixture_meV_per_atom": 154}, "run_times": {"relaxation_and_ground_state": ["The learned potential PET-OMat, first guess at the structure, which DFT may not use (10 atoms): 9 s on 4 vCPUs (Intel Xeon).", "r²SCAN single point, 10 runs: from 8 s (10 atoms, 216 k-points, light settings) to 72 s (20 atoms, 108 k-points, spin-polarised, light settings) on 4 vCPUs (Intel Xeon), summing to 6.2 min.", "r²SCAN single point, 6 runs (spin-polarised): from 11 s (20 atoms, 108 k-points, light settings) to 20 s (10 atoms, 550 k-points) on 16 vCPUs, summing to 93 s.", "r²SCAN relaxation, 3 runs (10 atoms, 252 k-points, spin-polarised): from 18 s (6 steps) to 29 s (5 steps) on 16 vCPUs (Intel Xeon), summing to 75 s.", "r²SCAN single point (20 atoms, 108 k-points, spin-polarised, light settings): 3.8 min on 4 vCPUs (Intel Xeon).", "r²SCAN single point with band energies (10 atoms, 550 k-points, bands at 262 k-points, spin-polarised): 13 s on 16 vCPUs (AMD EPYC).", "Together these used 89 vCPU-minutes."]}}